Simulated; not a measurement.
{"formula": "Rb4ScSbCl12", "space_group": "P4/mmm", "property": "relaxed structure and formation energy", "method": {"name": "r²SCAN+rVV10", "program": "dft"}, "notes": ["A learned potential took the relaxation's first steps, and DFT finished it. No distortion of lower symmetry was looked for, except any that an order of spins or orbitals brings, so the crystal may be unstable against one.", "The values with spin–orbit coupling rest on a further run, with no atom moved. All the others leave it out.", "The hull is built from a list of measured and predicted phases of these elements, in the same method. Most of those were relaxed by a learned potential and then loosely by DFT, which in a few left the potential's cell as it was.", "In our tests the cohesive energies of 22 transition metals missed by 0.4 eV per atom on average, and a compound carries its elements' errors in proportion.", "A label such as Cl1 counts that element's sites, in the structure's order.", "Our list of phases has no other structure of this formula, so none was compared.", "The gap of a halide in r²SCAN+rVV10 is typically 25 to 35% too narrow, by our tests."], "caution": "Some of these results are doubtful; see the notes after them.", "structure": {"cell": {"a": 7.112, "c": 9.903}, "sites": [["Rb", "4i", 0, 0.5, 0.2247], ["Sc", "1a", 0, 0, 0], ["Sb", "1d", 0.5, 0.5, 0.5], ["Cl", "2g", 0, 0, 0.252], ["Cl", "2h", 0.5, 0.5, 0.259], ["Cl", "4j", 0.2466, 0.2466, 0], ["Cl", "4k", 0.262, 0.262, 0.5]], "relaxed_in": "r²SCAN+rVV10", "before_relaxation": {"source": "a guess, made by putting other elements into another crystal's structure, and relaxing or resizing it with learned potentials", "space_group": "P4/mmm", "cell": {"a": 7.215, "c": 10.141}, "sites": [["Rb", "4i", 0, 0.5, 0.2195], ["Sc", "1a", 0, 0, 0], ["Sb", "1d", 0.5, 0.5, 0.5], ["Cl", "2g", 0, 0, 0.2454], ["Cl", "2h", 0.5, 0.5, 0.2638], ["Cl", "4j", 0.2434, 0.2434, 0], ["Cl", "4k", 0.2647, 0.2647, 0.5]]}}, "values": {"formation_energy_eV_per_atom": -1.981, "energy_above_hull_meV_per_atom": 0, "cohesive_energy_eV_per_atom": 3.43, "band_gap_eV": 1.34, "density_g_per_cm3": 3.1, "volume_Å3_per_atom": 27.83, "magnetic_order": "none", "formation_energy_with_spin_orbit_eV_per_atom": -1.98, "band_gap_with_spin_orbit_eV": 1.34, "dimensions_of_bonding": 3, "is_polar": false, "nearest_neighbours_Å": {"Sb–Cl": 2.39, "Sc–Cl": 2.48, "Rb–Cl": 3.36}, "neighbours": {"Rb": "12 Cl (4 at 3.36, 4 at 3.57 and 4 at 3.71 Å) [RbCl₁₂ cuboctahedron]", "Sc": "6 Cl (4 at 2.48 and 2 at 2.50 Å) [ScCl₆ octahedron]", "Sb": "6 Cl at 2.39 Å [SbCl₆ octahedron]", "Cl1 and Cl3": "1 Sc at 2.48 to 2.50 Å and 4 Rb at 3.36 to 3.57 Å", "Cl2 and Cl4": "1 Sb at 2.39 Å and 4 Rb at 3.57 to 3.71 Å"}, "lowest_mixture_of_other_formulas": [{"formula": "Rb3ScCl6", "space_group": "P2_1/c", "share_of_atoms": 0.556, "formation_energy_eV_per_atom": -2.457, "structure_is_by_analogy": true}, {"formula": "RbSbCl6", "space_group": "C2/c", "share_of_atoms": 0.444, "formation_energy_eV_per_atom": -1.365, "structure_is_from": "the Materials Project"}], "energy_above_that_mixture_meV_per_atom": -10}, "notes_on_the_results": {"notes": ["The formation energy is relative to bcc Rb, hcp Sc (ferromagnetic in r²SCAN+rVV10, unlike the real metal; the moments lower that metal by about 40 meV per Sc atom), rhombohedral Sb and Cl₂ molecules.", "The relaxed crystal is itself among the listed phases, one built by analogy with a form of Rb₄InSbCl₁₂.", "No moments survive from a start with parallel spins.", "Whether the band gap is direct is left open, since the calculated cell is nearly 4 copies of a smaller one, whose bands it folds together."], "on_the_method": {"known_error": "On compounds with a large volume per atom in our tests, it missed measured formation enthalpies by 0.06 eV per atom and volumes by 1.7% on average. Its competing phases and elements may have used any of our builds. Put on one zero, their energies agreed within 0.13 meV per atom in nine of ten, but about one magnetic run in fifty ended in another state."}}, "run_times": {"relaxation_and_ground_state": ["The learned potential PET-MAD, first guess at the structure, which DFT may not use (18 atoms): 12 s on 4 vCPUs (Intel Xeon).", "r²SCAN+rVV10 single point, 3 runs (18 atoms): from 12 s (18 k-points) to 46 s (36 k-points, spin-polarised) on 4 vCPUs (Intel Xeon), summing to 82 s.", "r²SCAN+rVV10 relaxation (18 atoms, 36 k-points, 6 steps): 11 s on 16 vCPUs (Intel Xeon).", "r²SCAN+rVV10 single point with band energies (18 atoms, 36 k-points, bands at 29 k-points): 16 s on 16 vCPUs (Intel Xeon).", "r²SCAN+rVV10 single point with band energies (18 atoms, 36 k-points, bands at 3 k-points): 16 s on 4 vCPUs (Intel Xeon).", "r²SCAN+rVV10+SOC single point with band energies (18 atoms, 18 k-points, bands at 10 k-points): 17 s on 16 vCPUs (Intel Xeon).", "Together these used 19 vCPU-minutes."]}}